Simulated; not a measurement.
{"formula": "TaNi2P", "space_group": "Pnma", "property": "optical response and colour of a metal", "method": {"name": "r²SCAN", "program": "dft", "known_error": "In our tests on 21 metals, its reflectance near 633 nm missed the measured one by 4 percentage points in the median, but by 19 to 28 in copper, TiN and AuAl₂, and in an earlier test by 38 in VN."}, "notes": ["The spectrum is that of independent particles, without local fields or spin–orbit coupling. The free electrons' damping isn't calculated, but taken as 0.1 eV. The transitions between bands are smeared by 0.1 eV, and their lifetimes, which would smooth peaks and dips, are left out.", "A reflectance is a flat surface's at normal incidence, and the colour is that of its mirror reflection in daylight. They and ε are means over polarisations. The film is free-standing and has that mean ε, and the sunlight is AM1.5G. The sphere is far smaller than the wavelength, and a value for a range is a mean over photon energy.", "The lowest plasmon is taken as the first energy at which ε₁ rises through zero with an ε₂ under 2, or under 5 if that zero is sharp. The strongest peak of energy loss can lie far higher. Over 8 eV ε₁ often grazes zero, so the plasmon can be many eV wide, and another zero could have counted. Its energy hasn't been tested against measurement."], "values": {"unscreened_plasma_energy_of_free_electrons_eV": 1.65, "least_unscreened_plasma_energy_over_polarisations_eV": 1.56, "polarisation_of_plasmon_and_onset": "none, as they are those of the mean ε", "lowest_plasmon_eV": 21.82, "interband_onset_eV": null, "reflectance_percent": {"450 nm": 52, "550 nm": 53, "633 nm": 53, "650 nm": 53}, "permittivity_at_633_nm": {"ε1": 8.0, "ε2": 25}, "interband_ε2": {"0.5 eV": 48, "0.75 eV": 50, "1 eV": 47, "1.25 eV": 33, "1.5 eV": 26, "2 eV": 25, "3 eV": 17, "5 eV": 10}, "colour_CIELAB": {"L*": 78, "a*": 0, "b*": 1, "C*": 1}, "sunlight_absorbed_by_an_opaque_piece_percent": 44, "daylight_through_a_10_nm_film_percent": 19, "width_of_hyperbolic_range_eV": 0.0, "absorption_of_a_small_sphere_in_water_um2_per_um3": {"400 to 700 nm": 11, "700 to 1350 nm": 4.1}, "mean_interband_ε2_from_800_to_2500_nm": 41}, "structure": {"cell": {"a": 5.956, "b": 3.637, "c": 9.011}, "sites": [["Ta", "4c", 0.2445, 0.25, 0.181], ["Ni", "4c", 0.3342, 0.25, 0.4716], ["Ni", "4c", 0.4449, 0.25, 0.9044], ["P", "4c", 0.0729, 0.25, 0.8381]], "relaxed_in": "r²SCAN", "starting_structure": "a calculated one from the Alexandria database"}, "ground_state": {"method": "r²SCAN", "program": "dft", "energy_above_hull_meV_per_atom": 11, "magnetic_order": "none"}, "notes_on_the_results": {"notes": ["The free electrons' plasma energy is 1.65 eV (1.7 along a, 1.7 along b and 1.6 along c). The mean ε₁ first rises through zero at 0.11 eV, but with an ε₂ of 169 that is too damped to count as a plasmon. The lowest zero that is sharp, or has little loss, is the plasmon at 21.82 eV.", "The mean ε₂ of the transitions between bands is already over 1 at 0.3 eV, the lowest energy that is looked at, so no onset is given. A clear window, in which it stays under 1 just above the plasmon, is looked for only where the plasmon lies under 5 eV.", "The absorption of a small sphere of it in water has no strong, clear peak between 0.5 and 5 eV, but rises to 46 μm² per μm³ by 5 eV. The sphere's plasmon needs ε₁ near −3.5 and a small ε₂.", "From 3.93 eV to 6.12 eV, ε₁ is negative for one polarisation and positive for another, and that is the widest of several such stretches. But to count as hyperbolic it has to be larger in size than ε₂ in both, and no such range is 0.05 eV wide. Within that stretch it comes nearest at 4.04 eV, where ε is 0.39 + 13i along a, 2.3 + 12i along b and −3.1 + 16i along c."]}, "run_times": {"this_property": ["r²SCAN single point with independent-particle optics (16 atoms, 288 k-points, 72-point k-mesh for the optics, 232 bands, k·p interpolation between the k-points): 3.3 min on 4 vCPUs (AMD EPYC)."]}}